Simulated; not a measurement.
{"formula": "Sr11LaFe6Mo6O36", "space_group": "P1", "property": "magnetic ground state among collinear orders", "method": {"name": "r²SCAN+U (U = 2.5 eV on Fe and 2.7 eV on Mo)", "program": "dft", "known_error": "On oxides and halides with a U in our tests, it told rightly whether a magnet has a net moment or is an antiferromagnet in 158 of 184, missed measured ordered moments by 0.3 μB on average, and gave an order to 10 of 11 that really have none. Its competing phases and elements may have used any of our builds. Put on one zero, their energies agreed within 0.13 meV per atom in nine of ten, but about one magnetic run in fifty ended in another state."}, "notes": ["The moments are spins alone, and a site's is that within a sphere whose radius is about 0.4 of its atom's shortest bond. That holds only a third to three quarters of a 4d or 5d ion's spin.", "A label such as Fe1 counts that element's sites, in the structure's order.", "The gap in r²SCAN+U may be too narrow, but a U on Mo or W can also open a gap in a crystal that is really a metal."], "caution": "Some of these results are doubtful; see the notes after them.", "structure": {"cell": {"a": 5.589, "b": 9.674, "c": 14.798, "alpha": 77.81, "beta": 79.17, "gamma": 73.78}, "sites": [["Sr", "1a", 0, 0, 0], ["Sr", "1a", -0.003, 0.2489, 0.7525], ["Sr", "1a", 0.3246, 0.7528, 0.5827], ["Sr", "1a", 0.3258, 1.0004, 0.3317], ["Sr", "1a", 0.3333, 0.4935, 0.8318], ["Sr", "1a", 0.3328, 0.2408, 0.0805], ["Sr", "1a", 0.6505, 0.7626, 0.9169], ["Sr", "1a", 0.6607, 0.4957, 0.1697], ["Sr", "1a", 0.6541, 0.2553, 0.413], ["Sr", "1a", 0.9947, 0.7538, 0.2502], ["Sr", "1a", 0.9985, 0.5021, 0.4972], ["La", "1a", 0.6576, 0.0032, 0.6748], ["Fe", "1a", 0.1585, 0.8819, 0.7927], ["Fe", "1a", 0.1616, 0.3778, 0.2929], ["Fe", "1a", 0.4901, 0.3736, 0.6277], ["Fe", "1a", 0.4952, 0.874, 0.121], ["Fe", "1a", 0.497, 0.1257, 0.8743], ["Fe", "1a", 0.8312, 0.8755, 0.4579], ["Mo", "1a", 0.1574, 0.6255, 0.0429], ["Mo", "1a", 0.1561, 0.1271, 0.5393], ["Mo", "1a", 0.497, 0.6273, 0.3752], ["Mo", "1a", 0.8259, 0.1237, 0.2106], ["Mo", "1a", 0.8273, 0.6282, 0.7067], ["Mo", "1a", 0.8278, 0.3741, 0.9571], ["O", "1a", 0.0068, 0.2254, 0.2589], ["O", "1a", 0.0191, 0.7189, 0.758], ["O", "1a", 0.1504, 0.9862, 0.1702], ["O", "1a", 0.1503, 0.4944, 0.6575], ["O", "1a", 0.1783, 0.2657, 0.4216], ["O", "1a", 0.1771, 0.7577, 0.9262], ["O", "1a", 0.1231, 0.9867, 0.6605], ["O", "1a", 0.1388, 0.4894, 0.1566], ["O", "1a", 0.1835, 0.7649, 0.4234], ["O", "1a", 0.1773, 0.2687, 0.9186], ["O", "1a", 0.2979, 0.5283, 0.3232], ["O", "1a", 0.3056, 0.0235, 0.8206], ["O", "1a", 0.3636, 0.7186, 0.0944], ["O", "1a", 0.3776, 0.2174, 0.5926], ["O", "1a", 0.4543, 0.9944, 0.4988], ["O", "1a", 0.4714, 0.4852, 0.9949], ["O", "1a", 0.5176, 0.7586, 0.2606], ["O", "1a", 0.4727, 0.9875, -0.0018], ["O", "1a", 0.4859, 0.4907, 0.4896], ["O", "1a", 0.5265, 0.261, 0.7508], ["O", "1a", 0.5018, 0.2611, 0.2516], ["O", "1a", 0.511, 0.767, 0.7514], ["O", "1a", 0.6433, 0.0234, 0.1623], ["O", "1a", 0.6444, 0.5328, 0.654], ["O", "1a", 0.6919, 0.7259, 0.4288], ["O", "1a", 0.6975, 0.2246, 0.9265], ["O", "1a", 0.8107, 0.9841, 0.8263], ["O", "1a", 0.8107, 0.4893, 0.3273], ["O", "1a", 0.8355, 0.7778, 0.5916], ["O", "1a", 0.7999, 0.9898, 0.3313], ["O", "1a", 0.8047, 0.4877, 0.8238], ["O", "1a", 0.8524, 0.2576, 0.0896], ["O", "1a", 0.8518, 0.7636, 0.0908], ["O", "1a", 0.8647, 0.2637, 0.5869], ["O", "1a", 0.944, 0.0354, 0.4924], ["O", "1a", 0.9525, 0.5295, -0.0092]], "relaxed_in": "r²SCAN+U (U = 2.5 eV on Fe and 2.7 eV on Mo)", "starting_structure": "a calculated one from the Materials Project"}, "values": {"magnetic_order": "ferrimagnetic", "kind_of_order_is_decided_in_this_method": true, "net_moment_μB_per_formula_unit": 9.0, "magnetisation_T": 0.14, "site_moments_μB": {"Fe1": 3.88, "Fe2": 3.94, "Fe3": 3.89, "Fe4": -3.9, "Fe5": -3.94, "Fe6": 3.93, "Mo1": 0.52, "Mo2": -0.45, "Mo3": -0.46, "Mo4": -0.46, "Mo5": -0.44, "Mo6": 0.96, "O1": 0.09, "O2": 0.09, "O3": -0.11, "O4": 0.1, "O5": 0.08, "O6": 0.05, "O7": 0.07, "O8": 0.05, "O9": 0.08, "O10": -0.07, "O11": 0.08, "O12": 0.05, "O13": -0.07, "O14": 0.09, "O15": 0.09, "O18": -0.25, "O19": 0.09, "O20": 0.07, "O21": 0.08, "O22": 0.06, "O24": 0.1, "O25": 0.08, "O26": -0.06, "O27": 0.04, "O28": 0.07, "O29": 0.06, "O30": 0.08, "O33": -0.06, "O34": 0.09, "O35": 0.06}, "list_of_orders": [{"order": "the ground state's order (spins opposed in all of the Fe1–Fe5 pairs at 3.89 Å, all of the Fe4–Mo1 pairs at 3.90 Å, all of the Fe6–Mo2 pairs at 3.90 Å and all of the Fe2–Mo2 pairs at 3.93 Å)", "energy_meV_per_magnetic_atom": -98}, {"order": "spins opposed in all of the Fe1–Fe5 pairs at 3.89 Å, all of the Fe4–Mo1 pairs at 3.90 Å, all of the Fe6–Mo2 pairs at 3.90 Å and none of the Fe2–Mo2 pairs at 3.93 Å", "energy_meV_per_magnetic_atom": -88}, {"order": "spins opposed in all of the Fe1–Fe5 pairs at 3.89 Å, all of the Fe4–Mo1 pairs at 3.90 Å, none of the Fe6–Mo2 pairs at 3.90 Å and none of the Fe2–Mo2 pairs at 3.93 Å", "energy_meV_per_magnetic_atom": -87}, {"order": "Fe opposed to Mo (spins opposed in none of the Fe1–Fe5 pairs at 3.89 Å, all of the Fe4–Mo1 pairs at 3.90 Å, all of the Fe6–Mo2 pairs at 3.90 Å and all of the Fe2–Mo2 pairs at 3.93 Å)", "energy_meV_per_magnetic_atom": -62}, {"order": "parallel spins", "energy_meV_per_magnetic_atom": 0}]}, "ground_state": {"method": "r²SCAN+U", "program": "dft", "energy_above_hull_meV_per_atom": 5}, "notes_on_the_results": {"notes": ["By their coarse meshes of k-points, the list's energies can be several meV off.", "Spins are opposed in all of the Fe1–Fe5 pairs at 3.89 Å and in all of the Fe4–Mo1 pairs at 3.90 Å. The pairs that O bridges at over 140° are Fe–O–Fe at 3.89 to 3.94 Å (164 to 169°), 3/4 opposed; Fe–O–Mo at 3.94 Å (158 to 173°) and 4.00 Å (162 to 172°), 82% opposed; and Mo–O–Mo at 3.95 Å (161°) and 4.00 Å (165 to 168°), half opposed.", "This is the lowest state found from 120 collinear starts. The list's distances and energies, per Fe or Mo atom, are from rougher runs with fewer k-points, on one structure close to the final one. With the two compared states relaxed and with the full k-points, this state lies 96 meV per Fe or Mo atom below parallel spins. The list leaves out further states, from −86 up.", "The electrons with a U may settle in several states, and this is the lowest that a search found in this cell."]}}